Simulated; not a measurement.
{"formula": "Ti4In", "space_group": "Immm", "property": "electric field gradients and quadrupole couplings", "method": {"name": "r²SCAN", "program": "dft", "known_error": "In our tests on 74 crystals, none a known magnet or with a U, 83 quadrupole couplings lay typically 10% from the measured ones, but small ones can be far off, and in four salts with nearly degenerate d orbitals Fe's Mössbauer splittings were mostly 1.6 to 3 times too large."}, "notes": ["The gradients are for atoms at rest. Vzz is the tensor's principal value of largest size. A coupling is the size of eQVzz/h, for the isotope's tabulated quadrupole moment Q (Stone, IAEA, INDC(NDS)-0833, 2021). A site's number counts its element's sites in the structure's order.", "Spin–orbit coupling is left out, which can move the gradients at and beside In. In our tests it moved some heavy elements' by next to nothing, and Bi's in Bi₂Se₃ by over half.", "The gradients are those of the magnetic state, whose order, uneven filling of the orbitals or slight distortion can give a site a gradient or an asymmetry that the structure's symmetry forbids. Where it makes a site's atoms differ, the largest is given. An NQR line leaves out the hyperfine field of that order, which would split it.", "The remaining notes are on the crystal's structure and ground state.", "r²SCAN can give a metal moments that are too large, or that the real one lacks, and can choose the wrong order."], "caution": "Some of these results are doubtful; see the notes after them.", "values": {"sites": {"Ti1": {"Vzz_1e21_V_per_m2": 2.72, "asymmetry": 0.6, "isotope": "49Ti", "quadrupole_coupling_size_MHz": 16.2, "highest_NQR_line_MHz": 3.35}, "Ti2": {"Vzz_1e21_V_per_m2": 1.11, "asymmetry": 0.89, "isotope": "49Ti", "quadrupole_coupling_size_MHz": 6.63, "highest_NQR_line_MHz": 1.3}, "In": {"Vzz_1e21_V_per_m2": 14.6, "asymmetry": 0.45, "Vzz_axis": "along a (towards a neighbouring In)", "isotope": "115In", "quadrupole_coupling_size_MHz": 273, "highest_NQR_line_MHz": 44.8}}}, "structure": {"cell": {"a": 2.978, "b": 4.23, "c": 14.511}, "sites": [["Ti", "4i", 0, 0, 0.2083], ["Ti", "4i", 0, 0, 0.3974], ["In", "2a", 0, 0, 0]], "relaxed_in": "r²SCAN", "starting_structure": "a calculated one from the Alexandria database"}, "ground_state": {"method": "r²SCAN", "program": "dft", "energy_above_hull_meV_per_atom": 46, "magnetic_order": "antiferromagnetic"}, "notes_on_the_results": {"notes": ["By Löwdin's projections, In's p orbital along the axis of Vzz holds 0.76 electrons, and the two across it 1.02 each on average. These counts move charge from anions to cations, so they compare only between sites with like neighbours, and to about 0.03 electron. In our tests such counts followed large changes of a gradient, but not always those of about 10%.", "At Ti1 and Ti2, a coarser mesh of k-points may change the gradient by up to a quarter, or by 0.04 × 10²¹ V/m² where it is small.", "Where the asymmetry is near 1, Vzz's sign and axis say little."]}, "run_times": {"this_property": ["r²SCAN single point with electric field gradients, 2 runs (10 atoms, spin-polarised): 49 s (1,152 k-points) and 99 s (2,400 k-points) on 16 vCPUs (AMD EPYC).", "r²SCAN single point (10 atoms, 480 k-points, spin-polarised): 41 s on 16 vCPUs (AMD EPYC).", "Together these used 50 vCPU-minutes."]}}